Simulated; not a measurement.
{"formula": "Nb6Zn7", "space_group": "R-3m", "property": "dilute substitutional solute", "of": {"solute": "Si"}, "method": {"name": "r²SCAN supercell, relaxed in a fixed cell and corrected for its strain", "program": "dft", "known_error": "In pure non-magnetic metals, plain r²SCAN missed 22 measured heats of solution by 0.13 eV on average and up to 0.5, 32 changes of volume by 0.6 Å³ and up to 3.8, with transition metals' the worst, and 18 bindings with a vacancy by 0.07 eV and up to 0.2, and all three heats at saturation were 0.3 to 0.7 eV too high; no compound was checked."}, "notes": ["One atom of Si took the place of one of Zn or Nb in a supercell of 52 atoms that repeats every 10.1 Å, and the atoms were relaxed in the fixed cell. Each of five unlike sites was calculated.", "An element's sites are numbered in the order in which the structure lists them."], "values": {"replaces": "Zn", "site": ["Zn", "18h", 0.1641, 0.8359, 0.7419], "heat_of_solution_from_its_element_eV": -1.33, "chemical_potential_of_the_replaced_atom_for_that_heat_from_its_element_eV": -0.38, "heat_of_solution_at_saturation_eV": 0.57, "change_of_volume_Å3_per_solute_atom": -1.6}, "structure": {"cell": {"a": 5.049, "c": 27.27}, "sites": [["Nb", "6c", 0, 0, 0.1648], ["Nb", "6c", 0, 0, 0.3508], ["Nb", "6c", 0, 0, 0.4554], ["Zn", "3a", 0, 0, 0], ["Zn", "18h", 0.1641, 0.8359, 0.7419]], "relaxed_in": "r²SCAN", "starting_structure": "a calculated one from the Materials Project"}, "ground_state": {"method": "r²SCAN", "program": "dft", "energy_above_hull_meV_per_atom": 0, "magnetic_order": "none"}, "notes_on_the_results": {"notes": ["Its heat of solution on Zn2 is −1.33 eV, counted from Si (space group Fd-3m), so dissolving it gives off heat. That is for the growth of the host that favours the solute most, with a chemical potential, counted from the element at 0 K, of −0.38 eV for Zn, in equilibrium with elemental Nb. The heat would be −1.08 eV on Zn1, 0.27 eV on Nb1, 0.50 eV on Nb3 and 1.50 eV on Nb2, in the growth that favours each. So those differences needn't be site preferences. The Si prefers the site of Zn2 to that of Nb1 by 1.68 eV where the host is grown poorest in Zn, and the site of Zn2 to that of Nb1 by 1.52 eV where it is poorest in Nb. At saturation the heat on Zn2 is 0.57 eV, with chemical potentials, counted from the elements at 0 K, of −1.82 eV for Si and −0.30 eV for Zn, in equilibrium with solid NbZn₂ from the Materials Project and solid Nb₅Si₃ from the Materials Project. The higher the heat at saturation, the less dissolves.", "With the Si on Zn2, relaxing moves the nearest atoms: 5 Zn by 0.02 Å outwards; 7 Nb by 0.03 Å inwards on average. The Si ends 0.04 Å off the site, and as nearest neighbours has 5 Zn at 2.48 to 2.60 Å and 7 Nb at 2.79 to 2.96 Å. By the cell's stress and the host's bulk modulus, each atom of Si would shrink the crystal by 1.6 Å³, or 11% of a mean atom's volume. This state has no moments, and no run started with one on the solute.", "On Zn1 the Si would change the volume by −1.8 Å³, and has 6 Zn at 2.55 Å and 6 Nb at 2.91 Å. On Nb1 it would change the volume by −4.5 Å³, and has 9 Nb at 2.86 to 3.16 Å and 6 Zn at 2.88 to 3.04 Å. On Nb3 it would change the volume by −4.1 Å³, and has 2 Nb at 2.48 to 2.68 Å and 6 Zn at 2.79 Å. On Nb2 it would change the volume by −1.1 Å³, and has 12 Zn at 2.74 to 3.17 Å and 4 Nb at 2.96 Å.", "No site between the atoms was calculated. Each cell was relaxed again after the Si had been pushed 0.3 Å off its place, so that no symmetry could hold it. That gained no more than 0.02 eV. A lower form may still have been missed. Zero-point motion and the entropy of vibrations are left out."]}, "run_times": {"this_property": ["Choice of a supercell: 2 s on 16 vCPUs (AMD EPYC).", "r²SCAN single point, 13 runs: from 12 s (13 atoms, 864 k-points) to 2.3 min (52 atoms, 6×6×6 k-mesh) on 16 vCPUs (AMD EPYC), summing to 12 min.", "r²SCAN relaxation in a fixed cell, 15 runs (52 atoms, 25 k-points): from 12 s (4 steps) to 70 s (6 steps) on 16 vCPUs (AMD EPYC), summing to 9.2 min.", "Together these used 5.5 vCPU-hours.", "Its runs, timed or not, include those on the perfect crystal, but not any shared ones behind its elements' energies and its competing phases."]}}